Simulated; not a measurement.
{"formula": "Eu3SbO6", "space_group": "R-3", "property": "band gap", "method": {"name": "HSE06, without phonons or spin–orbit coupling", "program": "Our DFT code, with its own PAW data", "known_error": "In our tests on three rock-salt chalcogenides of divalent europium, HSE06's gap was 1 to 1.5 eV narrower than the measured one, and we have no test on its other compounds."}, "notes": ["With divalent europium this gap depends on the code: VASP's is usually about 0.3 eV narrower than our DFT code's.", "HSE06 with spin–orbit coupling isn't set up here for magnets.", "Spin–orbit coupling, which is left out, may change this gap.", "The remaining notes are on the crystal's structure and ground state.", "r²SCAN can make the volume of a compound of divalent Eu 5% too small.", "r²SCAN can choose the wrong magnetic order in a metal."], "caution": "The crystal's structure or ground state is in some doubt; see the notes after the results.", "structure": {"cell": {"a": 9.769, "c": 11.374}, "sites": [["Eu", "18f", 0.0379, 0.268, 0.2084], ["Sb", "3a", 0, 0, 0], ["Sb", "3b", 0, 0, 0.5], ["O", "18f", 0.0257, 0.1757, 0.8944], ["O", "18f", 0.0288, 0.1879, 0.4058]], "relaxed_in": "r²SCAN", "starting_structure": "a guess, made by putting other elements into another crystal's structure, and relaxing or resizing it with learned potentials"}, "values": {"band_gap_eV": 0.14, "gap_type": null, "least_direct_gap_eV": null, "band_gap_with_spin_orbit_eV": null}, "ground_state": {"method": "r²SCAN", "program": "our DFT code", "energy_above_hull_meV_per_atom": 2, "band_gap_eV": 0.0, "band_gap_with_spin_orbit_eV": 0.0, "magnetic_order": "ferromagnetic"}, "notes_on_the_results": {"notes": ["By itself the majority spin has a gap of 0.14 eV, and the minority spin one of 4.96.", "The band edges were sought over the whole zone, but the least direct gap wasn't.", "HSE06's state is the lowest that our DFT code found in a search among other orbitals, spin states and valences, in the ground state's cell and magnetic order.", "It lies 1.3 meV per atom below the state that HSE06 reaches without a search, which has no gap.", "So the result hangs on a very small difference in energy.", "Its electrons have less symmetry than the structure, which wasn't relaxed in that state.", "A distortion would probably widen the gap.", "The search can miss a lower state, and doesn't try orders of the charges or orbitals that need a larger cell.", "The gap is from a k-mesh of 54 points, and changes by under 1% on one of 128.", "The remaining notes are on the crystal's structure and ground state.", "r²SCAN puts europium's filled 4f states too high, which often closes a gap, and then makes its magnetic order unreliable. In that functional the crystal's electrons nearly fill whole bands, so the real one may well be a semiconductor."]}, "run_times": {"this_property": ["Our DFT code, HSE06 single point (20 atoms, 54 k-points, spin-polarised): 4.7 min on 16 vCPUs (Intel Xeon).", "Our DFT code, HSE06 search for a lower state of the electrons (20 atoms, 54 k-points, spin-polarised): 2.8 h on 16 vCPUs (Intel Xeon).", "Our DFT code, HSE06 single point with a search for the band edges (20 atoms, 54 k-points, spin-polarised): 4.7 min on 16 vCPUs (Intel Xeon).", "Our DFT code, HSE06 single point with a search for the band edges, on a denser k-mesh (20 atoms, 128 k-points, spin-polarised): 9.6 min on 16 vCPUs (Intel Xeon).", "Together these used 49 vCPU-hours."]}}